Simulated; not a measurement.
{"formula": "V4CrRu5", "space_group": "P4/mmm", "property": "electric field gradients and quadrupole couplings", "method": {"name": "r²SCAN", "program": "dft", "known_error": "In our tests on 74 crystals, none a known magnet or with a U, 83 quadrupole couplings lay typically 10% from the measured ones, but small ones can be far off, and in four salts with nearly degenerate d orbitals Fe's Mössbauer splittings were mostly 1.6 to 3 times too large."}, "notes": ["The gradients are for atoms at rest. Vzz is the tensor's principal value of largest size. A coupling is the size of eQVzz/h, for the isotope's tabulated quadrupole moment Q (Stone, IAEA, INDC(NDS)-0833, 2021). A site's number counts its element's sites in the structure's order.", "The remaining notes are on the crystal's structure and ground state.", "r²SCAN puts the magnetic metals Cr, Fe and Co too low in energy beside many of their compounds, so one that has been made can seem unstable, most of all where that element is among its competing phases.", "r²SCAN can give a metal moments that are too large, or that the real one lacks, and can choose the wrong order."], "caution": "Some of these results are doubtful; see the notes after them.", "structure": {"cell": {"a": 2.992, "c": 15.144}, "sites": [["V", "2g", 0, 0, 0.1977], ["V", "2g", 0, 0, 0.3999], ["Cr", "1a", 0, 0, 0], ["Ru", "1d", 0.5, 0.5, 0.5], ["Ru", "2h", 0.5, 0.5, 0.1137], ["Ru", "2h", 0.5, 0.5, 0.3037]], "relaxed_in": "r²SCAN", "starting_structure": "a calculated one from the Alexandria database"}, "values": {"sites": {"V1": {"Vzz_1e21_V_per_m2": 1.38, "asymmetry": 0.0, "Vzz_axis": "along c", "isotope": "51V", "quadrupole_coupling_size_MHz": 1.74, "highest_NQR_line_MHz": 0.372}, "V2": {"Vzz_1e21_V_per_m2": 0.16, "asymmetry": 0.0, "Vzz_axis": "along c", "isotope": "51V", "quadrupole_coupling_size_MHz": 0.207, "highest_NQR_line_MHz": 0.044}, "Cr": {"Vzz_1e21_V_per_m2": 0.07, "asymmetry": 0.0, "isotope": "53Cr", "quadrupole_coupling_size_MHz": 0.272, "highest_NQR_line_MHz": 0.136}, "Ru1": {"Vzz_1e21_V_per_m2": -0.19, "asymmetry": 0.0, "isotope": "101Ru", "quadrupole_coupling_size_MHz": 2.09, "highest_NQR_line_MHz": 0.626}, "Ru2": {"Vzz_1e21_V_per_m2": -1.66, "asymmetry": 0.22, "isotope": "101Ru", "quadrupole_coupling_size_MHz": 18.4, "highest_NQR_line_MHz": 5.48}, "Ru3": {"Vzz_1e21_V_per_m2": -1.57, "asymmetry": 0.18, "isotope": "101Ru", "quadrupole_coupling_size_MHz": 17.4, "highest_NQR_line_MHz": 5.2}}}, "ground_state": {"method": "r²SCAN", "program": "dft", "energy_above_hull_meV_per_atom": 37, "magnetic_order": "ferrimagnetic"}, "notes_on_the_results": {"notes": ["By Löwdin's projections, V1's d orbitals hold 3.81 electrons, and dxy + dx²−y² − (dxz + dyz)/2 − dz² is +0.09, with z along the axis of Vzz; V2's d orbitals hold 3.80 electrons, and dxy + dx²−y² − (dxz + dyz)/2 − dz² is 0.00, with z along the axis of Vzz. These counts move charge from anions to cations, so they compare only between sites with like neighbours, and to about 0.03 electron. A positive imbalance makes Vzz more positive, but uneven p orbitals, which aren't counted, often outweigh it.", "At Cr, Ru1, Ru2 and Ru3, a coarser mesh of k-points may change the gradient by up to a quarter, or by 0.04 × 10²¹ V/m² where it is small.", "The gradients are those of the magnetic state, whose order, uneven filling of the orbitals or slight distortion can give a site a gradient or an asymmetry that the structure's symmetry forbids. Where it makes a site's atoms differ, the largest is given. Vzz runs from +0.155 to +0.164 at V2. An NQR line leaves out the hyperfine field of that order, which would split it.", "The remaining notes are on the crystal's structure and ground state.", "Against the structure on which the magnetic orders were first compared, the lowest one's relaxation shifts atoms by up to 0.07 Å."]}, "run_times": {"this_property": ["r²SCAN single point with electric field gradients, 2 runs (20 atoms, spin-polarised): 79 s (324 k-points) and 98 s (675 k-points) on 16 vCPUs (AMD EPYC).", "r²SCAN single point (20 atoms, 324 k-points, spin-polarised): 1.7 min on 16 vCPUs (Intel Xeon).", "Together these used 75 vCPU-minutes."]}}